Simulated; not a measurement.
{"formula": "ZrO2", "space_group": "Pbca", "property": "Seebeck coefficient against doping and temperature", "of": {"carriers": "electrons"}, "method": {"name": "Boltzmann equation at a constant relaxation time, on r²SCAN's bands with spin–orbit coupling", "program": "The DFT code and BoltzTraP2 26.3.1", "known_error": "In our only tests with gaps over 1 eV in r²SCAN, on three oxides and TiCoSb, whose gaps reach 2.2 eV, it fell short of all 14 measured coefficients, typically by a third. Our checks add no k-points between the lines that a note describes, so a value can occasionally be off by several times what they show, above all where many bands cross near an edge, as in a supercell."}, "notes": ["Each mass is that of one parabolic band with as many electrons and the same conductivity or Seebeck coefficient.", "The values without an axis are for grains of all orientations side by side.", "While one sign of carrier conducts, the coefficient depends on how the relaxation time changes with energy, and not on its length. The second set of values has scattering in proportion to the density of states, which in doped crystals missed measurements by more, nearly always falling short, and sometimes had the wrong sign.", "Doping only moves the Fermi level in the static crystal's bands, which is crude at 10²¹ per cm³. Phonon drag and polarons are left out, and whether the crystal can be so doped or so heated isn't calculated.", "The remaining notes are on the crystal's structure and ground state.", "A crystal with this formula and space group has been made, but this one began from another, predicted structure, and needn't have the same arrangement of atoms.", "The gap in r²SCAN is typically 20 to 30% too narrow, by our tests."], "structure": {"cell": {"a": 5.206, "b": 5.327, "c": 10.224}, "sites": [["Zr", "8c", 0.0413, 0.1583, 0.1381], ["O", "8c", 0.1721, 0.6636, 0.5322], ["O", "8c", 0.2481, 0.5877, 0.7751]], "relaxed_in": "r²SCAN", "starting_structure": "a calculated one from the Alexandria database"}, "values": {"net_doping_per_cm3": [1e+18, 1e+19, 1e+20, 1e+21], "seebeck_coefficient_microvolt_per_K": {"300 K": [-595, -398, -211, -85], "600 K": [-707, -509, -315, -146], "900 K": [-768, -570, -374, -188]}, "seebeck_coefficient_with_scattering_by_density_of_states_microvolt_per_K": {"300 K": [-530, -333, -148, -33], "600 K": [-628, -430, -236, -74], "900 K": [-690, -491, -295, -114]}, "seebeck_coefficient_by_axis_microvolt_per_K": {"a": {"300 K": [-585, -388, -201, -69], "600 K": [-689, -491, -296, -127], "900 K": [-750, -552, -356, -172]}, "b": {"300 K": [null, null, -214, -123], "600 K": [-748, -550, -358, -194], "900 K": [-822, -624, -427, -240]}, "c": {"300 K": [null, null, -217, -83], "600 K": [-707, -509, -314, -139], "900 K": [-760, -562, -364, null]}}, "conductivity_over_relaxation_time_1e18_per_ohm_m_s": {"300 K": [0.014, 0.14, 1.3, 11], "600 K": [0.012, 0.12, 1.1, 9.8], "900 K": [0.0092, 0.091, 0.9, 8.0]}, "conductivity_over_relaxation_time_by_axis_1e18_per_ohm_m_s": {"a": {"300 K": [0.015, 0.14, 1.4, 9.6], "600 K": [0.011, 0.11, 1.0, 8.0], "900 K": [0.0077, 0.077, 0.76, 6.3]}, "b": {"300 K": [null, null, 0.5, 4.7], "600 K": [0.005, 0.05, 0.5, 5.2], "900 K": [0.005, 0.05, 0.5, 5.1]}, "c": {"300 K": [null, null, 2.2, 19], "600 K": [0.019, 0.19, 1.9, 16], "900 K": [0.015, 0.15, 1.4, null]}}, "fermi_level_above_the_conduction_band_bottom_eV": {"300 K": [-0.11, -0.05, 0.02, 0.13], "600 K": [-0.29, -0.17, -0.05, 0.11], "900 K": [-0.5, -0.32, -0.14, 0.06]}, "conductivity_mass_in_electron_masses": {"300 K": [2.0, 2.0, 2.1, 2.5], "600 K": [2.4, 2.5, 2.5, 2.9], "900 K": [3.1, 3.1, 3.1, 3.5]}, "seebeck_mass_in_electron_masses": {"300 K": [2.2, 2.2, 2.3, 3.0], "600 K": [2.6, 2.6, 2.7, 2.9], "900 K": [2.8, 2.8, 2.8, 2.9]}, "highest_power_factor_over_relaxation_time_1e10_W_per_m_K2_s": {"300 K": 7.9, "600 K": 21, "900 K": 28}, "doping_at_that_power_factor_per_cm3": {"300 K": 1e+21, "600 K": 1e+21, "900 K": 1e+21}, "seebeck_coefficient_at_that_power_factor_microvolt_per_K": {"300 K": -85, "600 K": -146, "900 K": -188}, "with_a_coefficient_of_at_least_100_microvolt_per_K": {"highest_power_factor_over_relaxation_time_1e10_W_per_m_K2_s": {"300 K": 7.8}, "doping_at_that_power_factor_per_cm3": {"300 K": 7e+20}, "seebeck_coefficient_at_that_power_factor_microvolt_per_K": {"300 K": -101}}, "gap_of_these_bands_eV": 4.11}, "ground_state": {"method": "r²SCAN", "program": "dft", "energy_above_hull_meV_per_atom": 9, "magnetic_order": "none"}, "notes_on_the_results": {"notes": ["The bands have a gap of 4.11 eV, against a gap of 4.11 eV without spin–orbit coupling.", "Within 0.3 eV of their bottom, the conduction bands have minima at Γ (one valley) and at a point near k = (0.24, 0.31, 0.5) (4 valleys, 0.29 eV higher). Here k is in the reciprocal axes of the conventional cell. Valleys with a barrier of under 15 meV between them count as one. Where two bands cross, the interpolation can make the crossing look like a valley.", "The sums count the calculated bands' states within 1.2 eV of the band edges, with BoltzTraP2's limit on the Fermi function's argument (fd._FD_XMAX) set to 60. For the second set, our script finds the mean squared velocity at each energy in bins of 0.005 meV, on up to eight randomly shifted k-meshes.", "BoltzTraP2 interpolated the bands from 317 k-points that symmetry leaves distinct, and misses further points near the edges by about 1 meV. The crystal's lattice planes lie up to 10.2 Å apart, so each k-point near a band edge was put on a line of 12 across the zone, at right angles to those planes. As a check, the sums were repeated with lines of half as many, and with a Fourier series that is smoother from one line to the next, each time with other random shifts. That changes the given tables of Seebeck coefficients and conductivities by 5% or less, with a coefficient's size taken as at least 86 μV/K and at most 500. Any that it changes by over 5%, or doesn't give, is null, as is an axis's coefficient wherever its conductivity is. So is any mass or power factor that rests on one, or itself changes by over 10%, or whose best doping isn't settled.", "The highest power factor is sought among the dopings of 10¹⁷ to 10²¹ per cm³ that give the coefficient the carriers' own sign, and leave the Fermi level within 0.5 eV of the gap. At 300, 600 and 900 K it is still rising at one of those limits. At 300 K its coefficient is under 100 μV/K in size, so the carriers' own conduction of heat would leave a poor thermoelectric.", "The remaining notes are on the crystal's structure and ground state.", "The crystal lies 9 meV per atom above another structure of this formula, a measured one (COD 2300296) in space group P2_1/c."]}, "run_times": {"this_property": ["r²SCAN+SOC single point with band energies, 3 runs (24 atoms, 36 k-points): from 26 s (bands at 36 k-points) to 45 s (bands at 79 k-points) on 16 vCPUs (Intel Xeon), summing to 1.7 min.", "r²SCAN+SOC single point with band energies, 2 runs (24 atoms, 36 k-points, bands at 111 k-points): 98 s to 1.8 min each on 16 vCPUs (Intel Xeon).", "BoltzTraP2, band interpolation and Boltzmann transport, 3 runs (24 atoms, 21 bands): from 22 s (200 irreducible k-points) to 23 s (317 irreducible k-points) on 4 vCPUs (Intel Xeon), summing to 68 s.", "BoltzTraP2, band interpolation and search for valleys (24 atoms, 21 bands, 101 irreducible k-points): 2 s on 4 vCPUs (Intel Xeon).", "Together these used 87 vCPU-minutes."]}}